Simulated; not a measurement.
{"material": "HfGa₃ on ZnSe(110)", "family": "metallic compounds on III–V and II–VI semiconductors", "design": {"semiconductor": "ZnSe", "face": "(110)", "contact": "HfGa3"}, "name": "HfGa₃ on ZnSe(110)", "semiconductor": "ZnSe", "semiconductor_face": "(110)", "contact": "HfGa3", "contact_structure": "relaxed from COD 1522705", "contact_space_group": "I4/mmm", "spin": "none, so any magnetic order is left out", "terminating_element": null, "segregated_element": null, "method": "Periodic cells of alternating semiconductor and contact, each with two interfaces and its own orientation of the contact, which takes the strain. The learned potential PET-MAD chose each cell's endings and arrangement. Our DFT code then relaxed all but the semiconductor's middle in r²SCAN (PAW, 480 eV). A barrier joins r²SCAN's Fermi level to the bulk's HSE06 band edges through the electrostatic potential in that middle, with spin–orbit coupling in the valence edge. It and the interface energy are means of the cell's two interfaces. The interface energy is against the bulk semiconductor and the strained contact, whose strain energy is the learned potential's, at the chemical potentials given, which are in the middle of any range that is left free, and against the pure element for any added atoms. That with no reservoir has each cell at the potentials that favour it least, of those that the two crystals allow. A relaxation has settled once its forces are under 0.12 eV/Å and the next step promises under 0.03 eV, or once they are under 0.35 eV/Å and two steps have gained under 0.03 eV.", "check_against_measurements": {"summary": "This method failed its comparison with measurements on such contacts. Against 47 published barriers of cleanly laid contacts on III–V crystals, nearly all pure metals and two on an antimony-covered face, it was 0.30 eV off (root mean square), and 0.19 eV too low on average. The difference between two contacts on one crystal was 0.22 eV off, which is worse than the 0.17 eV of predicting none, though the difference between two semiconductors under one metal did beat that. These compounds, the ordered alloys and interface energies are unchecked. So these values are this method's, and aren't known to be a real contact's.", "properties": {}}, "notes": ["every interface is clean and at 0 K; the search lets the outer 3 to 4 Å of each crystal mix, which for a reactive metal can take up most or all of the contact, as that may be only 11 Å thick", "the search is short and can miss the lowest arrangement, and the barriers have no image lowering or band bending", "the k-mesh is shifted to leave out the zone's centre, so states at a band's very edge aren't sampled; a negative barrier means that the Fermi level lies in the band, and its size is rough", "VASP supplied the band edges' small steps from the k-mesh to the true extrema, and the spin–orbit shift", "the comparison with measurements above has no II–VI crystal; in a separate one, electron barriers on ZnS, ZnTe and CdTe were nearly 0.4 eV too low"], "caution": "Some of these results are doubtful; see the notes after them.", "electron_barrier_eV": 0.9, "hole_barrier_eV": 1.39, "hse06_band_gap_eV": 2.29, "interface_energy_J_per_m2": 0.8, "interface_energy_with_no_reservoir_J_per_m2": 1.6, "values_are": "means over the cells", "cells_without_a_result": 0, "barrier_standard_error_eV": 0.12, "barrier_standard_error_is": "from the difference between a cell's two interfaces", "chemical_potentials_against_the_elements_eV": {"Zn": -0.85, "Se": -0.85, "Hf": -0.82, "Ga": -0.28}, "cells": [{"contact_face": "(001)", "contact_strains_percent": [3.9, -2.1], "area_angstrom2": 90.8, "formula": "Ga58Hf24Se60Zn54", "electron_barrier_eV": 0.89, "hole_barrier_eV": 1.4, "interface_energy_J_per_m2": 0.86, "rough_electron_barriers_at_the_semiconductors_upper_and_lower_faces_from_the_field_in_its_middle_eV": [0.57, 1.22], "k_mesh": [4, 2, 1], "largest_force_eV_per_angstrom": 0.069, "relaxation_settled": true, "thickest_mixed_layer_angstrom": 0.0, "contact_atoms": 82, "contact_atoms_over_3.6_angstrom_from_the_semiconductors": 56, "structure_from_the_learned_potential": {"lattice_angstrom": [[8.015, 0.0, 0.0], [0.0, 11.334, 0.0], [-4.02, 3.696, 44.854]], "species": ["Ga", "Ga", "Ga", "Ga", "Ga", "Ga", "Ga", "Ga", "Ga", "Ga", "Ga", "Ga", "Ga", "Ga", "Hf", "Hf", "Hf", "Hf", "Hf", "Ga", "Hf", "Ga", "Ga", "Ga", "Se", "Se", "Se", "Se", "Zn", "Se", "Se", "Se", "Se", "Zn", "Se", "Zn", "Zn", "Zn", "Se", "Zn", "Se", "Zn", "Se", "Se", "Zn", "Zn", "Zn", "Zn", "Zn", "Zn", "Se", "Se", "Se", "Se", "Se", "Se", "Se", "Se", "Zn", "Zn", "Zn", "Zn", "Se", "Se", "Se", "Se", "Zn", "Zn", "Zn", "Zn", "Se", "Se", "Se", "Se", "Zn", "Zn", "Zn", "Zn", "Se", "Se", "Se", "Se", "Zn", "Zn", "Zn", "Zn", "Se", "Se", "Se", "Se", "Zn", "Zn", "Zn", "Zn", "Se", "Se", "Se", "Se", "Zn", "Zn", "Zn", "Zn", "Se", "Se", "Se", "Se", "Zn", "Zn", "Zn", "Zn", "Se", "Se", "Se", "Se", "Zn", "Zn", "Zn", "Zn", "Se", "Se", "Se", "Zn", "Zn", "Zn", "Zn", "Se", "Zn", "Zn", "Zn", "Se", "Se", "Se", "Se", "Zn", "Se", "Se", "Se", "Hf", "Hf", "Hf", "Hf", "Zn", "Hf", "Ga", "Hf", "Ga", "Ga", "Ga", "Ga", "Ga", "Ga", "Ga", "Ga", "Ga", "Ga", "Ga", "Ga", "Ga", "Ga", "Ga", "Hf", "Hf", "Hf", "Hf", "Hf", "Hf", "Ga", "Ga", "Ga", "Ga", "Ga", "Ga", "Ga", "Ga", "Ga", "Ga", "Ga", "Ga", "Ga", "Ga", "Ga", "Ga", "Ga", "Ga", "Hf", "Hf", "Hf", "Hf", "Hf", "Hf", "Ga", "Ga", "Ga", "Ga", "Ga", "Ga"], "cartesian_positions_angstrom": [[6.071, 1.414, -18.762], [1.965, 1.404, -18.76], [4.026, 3.433, -18.74], [6.03, 5.173, -18.687], [4.02, 10.746, -18.702], [8.025, 3.392, -18.691], [8.02, 10.794, -18.691], [6.006, 9.02, -18.649], [2.011, 5.166, -18.643], [4.006, 7.105, -18.621], [0.028, 7.093, -18.62], [2.024, 9.024, -18.616], [3.986, 1.45, -17.025], [0.047, 1.414, -16.726], [6.03, 3.229, -16.505], [2.03, 7.101, -16.444], [5.999, 10.974, -16.45], [6.007, 7.103, -16.385], [2.015, 3.276, -16.4], [7.946, 9.05, -16.299], [2.026, 10.911, -16.337], [4.087, 5.146, -16.269], [7.956, 5.153, -16.247], [4.102, 9.064, -16.081], [2.015, 5.239, -14.572], [1.961, 8.843, -14.488], [6.025, 1.509, -14.422], [2.074, 1.455, -14.34], [4.087, 11.318, -14.11], [6.042, 7.115, -13.945], [4.015, 4.213, -12.12], [8.013, 4.229, -12.115], [7.936, 10.166, -12.09], [6.128, 8.593, -11.965], [4.089, 10.044, -12.002], [2.001, 2.95, -11.765], [6.02, 3.006, -11.721], [1.919, 8.908, -11.809], [2.01, 7.112, -10.143], [4.016, 5.63, -10.152], [6.011, 7.076, -10.049], [8.013, 5.637, -10.136], [1.985, 1.364, -9.951], [6.021, 1.418, -9.918], [7.98, 11.282, -9.972], [4.029, 11.376, -9.94], [2.004, 8.449, -8.058], [6.014, 8.465, -8.033], [2.006, 2.859, -8.001], [6.01, 2.901, -7.972], [3.994, 4.299, -8.038], [0.013, 4.295, -8.034], [4.006, 9.883, -7.999], [0.003, 9.874, -7.977], [6.011, 7.084, -6.011], [6.011, 1.417, -6.011], [2.004, 7.084, -6.011], [2.004, 1.417, -6.011], [0.0, 0.0, -6.011], [0.0, 5.667, -6.011], [4.007, 0.0, -6.011], [4.007, 5.667, -6.011], [0.0, 9.918, -4.007], [0.0, 4.25, -4.007], [4.007, 9.918, -4.007], [4.007, 4.25, -4.007], [2.004, 2.834, -4.007], [2.004, 8.501, -4.007], [6.011, 2.834, -4.007], [6.011, 8.501, -4.007], [2.004, 1.417, -2.004], [2.004, 7.084, -2.004], [6.011, 1.417, -2.004], [6.011, 7.084, -2.004], [4.007, 5.667, -2.004], [4.007, 0.0, -2.004], [0.0, 5.667, -2.004], [0.0, 0.0, -2.004], [4.007, 4.25, 0.0], [4.007, 9.918, 0.0], [0.0, 4.25, 0.0], [0.0, 9.918, 0.0], [6.011, 8.501, 0.0], [6.011, 2.834, 0.0], [2.004, 8.501, 0.0], [2.004, 2.834, 0.0], [6.011, 7.084, 2.004], [6.011, 1.417, 2.004], [2.004, 7.084, 2.004], [2.004, 1.417, 2.004], [0.0, 0.0, 2.004], [0.0, 5.667, 2.004], [4.007, 0.0, 2.004], [4.007, 5.667, 2.004], [0.0, 9.918, 4.007], [0.0, 4.25, 4.007], [4.007, 9.918, 4.007], [4.007, 4.25, 4.007], [2.004, 2.834, 4.007], [2.004, 8.501, 4.007], [6.011, 2.834, 4.007], [6.011, 8.501, 4.007], [2.004, 1.417, 6.011], [2.004, 7.084, 6.011], [6.011, 1.417, 6.011], [6.011, 7.084, 6.011], [4.007, 5.667, 6.011], [4.007, 0.0, 6.011], [0.0, 5.667, 6.011], [0.0, 0.0, 6.011], [4.016, 4.264, 8.045], [8.005, 4.264, 8.045], [4.015, 9.934, 8.077], [8.004, 9.933, 8.076], [6.012, 2.855, 7.938], [2.005, 2.864, 7.944], [2.004, 8.54, 7.965], [6.011, 8.489, 8.048], [6.01, 1.426, 9.921], [2.002, 7.045, 9.896], [2.002, 1.438, 9.931], [4.006, 11.339, 10.099], [4.044, 5.738, 10.015], [7.975, 5.736, 10.015], [8.013, 11.338, 10.099], [6.01, 7.144, 10.141], [6.014, 3.107, 11.693], [2.007, 3.13, 11.713], [2.002, 8.402, 11.844], [8.002, 4.466, 12.144], [4.022, 4.466, 12.144], [8.018, 9.722, 12.24], [3.999, 9.719, 12.241], [6.01, 8.271, 12.392], [1.995, 1.275, 13.259], [6.003, 1.259, 13.265], [2.0, 7.004, 13.98], [0.082, 8.831, 14.9], [3.917, 8.832, 14.902], [3.896, 5.189, 14.905], [0.101, 5.189, 14.905], [6.008, 7.016, 14.842], [4.0, 1.264, 15.061], [6.005, 3.312, 15.019], [8.008, 1.266, 15.063], [1.998, 3.244, 15.171], [6.007, 10.626, 15.305], [1.999, 10.667, 15.312], [-0.001, 7.021, 17.16], [3.993, 7.019, 17.164], [6.0, 5.206, 17.119], [1.997, 5.193, 17.19], [4.021, 3.29, 17.215], [6.004, 8.742, 17.189], [5.998, 1.394, 17.24], [1.993, 8.778, 17.244], [1.989, 1.375, 17.26], [3.998, 10.721, 17.279], [7.987, 3.28, 17.214], [-0.004, 10.729, 17.284], [2.001, 6.999, 19.47], [1.999, 3.246, 19.464], [1.999, 10.771, 19.462], [6.006, 6.998, 19.439], [6.008, 3.243, 19.467], [6.007, 10.773, 19.447], [4.007, 5.127, 19.37], [4.005, 1.344, 19.471], [4.005, 8.884, 19.528], [-0.006, 5.129, 19.338], [-0.002, 1.344, 19.504], [-0.004, 8.882, 19.54], [3.996, 6.99, 21.675], [3.988, 3.241, 21.67], [3.994, 10.789, 21.708], [8.002, 6.982, 21.675], [8.008, 3.252, 21.672], [7.999, 10.787, 21.71], [1.988, 5.118, 21.695], [1.998, 1.315, 21.711], [1.997, 8.924, 21.721], [6.004, 5.128, 21.686], [5.996, 1.302, 21.706], [5.998, 8.926, 21.716], [-0.006, 8.904, 23.916], [-0.008, 5.114, 23.938], [-0.004, 1.336, 23.933], [4.006, 8.907, 23.924], [4.009, 5.115, 23.944], [4.003, 1.332, 23.932], [2.004, 7.013, 23.884], [2.003, 3.22, 23.872], [1.999, 10.79, 24.143], [6.006, 7.017, 23.874], [6.007, 3.216, 23.801], [6.009, 10.791, 24.169]]}, "structure_relaxed_in_r2scan": {"lattice_angstrom": [[8.015, 0.0, 0.0], [0.0, 11.334, 0.0], [-4.011, 3.698, 44.935]], "species": ["Ga", "Ga", "Ga", "Ga", "Ga", "Ga", "Ga", "Ga", "Ga", "Ga", "Ga", "Ga", "Ga", "Ga", "Hf", "Hf", "Hf", "Hf", "Hf", "Ga", "Hf", "Ga", "Ga", "Ga", "Se", "Se", "Se", "Se", "Zn", "Se", "Se", "Se", "Se", "Zn", "Se", "Zn", "Zn", "Zn", "Se", "Zn", "Se", "Zn", "Se", "Se", "Zn", "Zn", "Zn", "Zn", "Zn", "Zn", "Se", "Se", "Se", "Se", "Se", "Se", "Se", "Se", "Zn", "Zn", "Zn", "Zn", "Se", "Se", "Se", "Se", "Zn", "Zn", "Zn", "Zn", "Se", "Se", "Se", "Se", "Zn", "Zn", "Zn", "Zn", "Se", "Se", "Se", "Se", "Zn", "Zn", "Zn", "Zn", "Se", "Se", "Se", "Se", "Zn", "Zn", "Zn", "Zn", "Se", "Se", "Se", "Se", "Zn", "Zn", "Zn", "Zn", "Se", "Se", "Se", "Se", "Zn", "Zn", "Zn", "Zn", "Se", "Se", "Se", "Se", "Zn", "Zn", "Zn", "Zn", "Se", "Se", "Se", "Zn", "Zn", "Zn", "Zn", "Se", "Zn", "Zn", "Zn", "Se", "Se", "Se", "Se", "Zn", "Se", "Se", "Se", "Hf", "Hf", "Hf", "Hf", "Zn", "Hf", "Ga", "Hf", "Ga", "Ga", "Ga", "Ga", "Ga", "Ga", "Ga", "Ga", "Ga", "Ga", "Ga", "Ga", "Ga", "Ga", "Ga", "Hf", "Hf", "Hf", "Hf", "Hf", "Hf", "Ga", "Ga", "Ga", "Ga", "Ga", "Ga", "Ga", "Ga", "Ga", "Ga", "Ga", "Ga", "Ga", "Ga", "Ga", "Ga", "Ga", "Ga", "Hf", "Hf", "Hf", "Hf", "Hf", "Hf", "Ga", "Ga", "Ga", "Ga", "Ga", "Ga"], "cartesian_positions_angstrom": [[6.112, 1.422, -18.812], [1.919, 1.389, -18.811], [4.019, 3.452, -18.796], [6.017, 5.189, -18.725], [3.986, 10.655, -18.734], [8.026, 3.405, -18.726], [7.975, 10.805, -18.802], [5.972, 8.965, -18.728], [2.019, 5.19, -18.656], [3.995, 7.101, -18.709], [0.012, 7.022, -18.704], [1.983, 8.971, -18.691], [4.004, 1.415, -17.216], [0.034, 1.425, -16.761], [6.003, 3.247, -16.446], [2.068, 7.11, -16.514], [5.978, 10.941, -16.478], [5.961, 7.1, -16.359], [2.061, 3.234, -16.414], [7.954, 9.008, -16.638], [2.013, 10.917, -16.398], [4.062, 5.146, -16.267], [7.96, 5.16, -16.222], [4.114, 9.056, -15.831], [1.993, 5.208, -14.657], [1.864, 8.89, -14.607], [6.074, 1.454, -14.474], [2.057, 1.397, -14.368], [4.071, 11.3, -14.17], [6.145, 7.148, -13.925], [4.019, 4.26, -12.131], [8.005, 4.264, -12.115], [7.956, 10.147, -12.084], [6.128, 8.596, -11.922], [4.091, 10.042, -12.026], [2.003, 3.028, -11.715], [6.014, 3.086, -11.615], [1.94, 8.929, -11.72], [2.012, 7.106, -10.104], [4.018, 5.643, -10.138], [6.012, 7.079, -10.014], [8.012, 5.648, -10.123], [1.992, 1.384, -9.955], [6.023, 1.413, -9.908], [7.993, 11.297, -9.987], [4.025, 11.379, -9.97], [2.006, 8.466, -8.041], [6.013, 8.487, -8.021], [2.007, 2.861, -7.996], [6.011, 2.9, -7.965], [3.997, 4.293, -8.033], [0.014, 4.29, -8.028], [4.005, 9.9, -8.007], [0.006, 9.89, -7.984], [6.011, 7.084, -6.011], [6.011, 1.417, -6.011], [2.004, 7.084, -6.011], [2.004, 1.417, -6.011], [0.0, 0.0, -6.011], [0.0, 5.667, -6.011], [4.007, 0.0, -6.011], [4.007, 5.667, -6.011], [0.0, 9.918, -4.007], [0.0, 4.25, -4.007], [4.007, 9.918, -4.007], [4.007, 4.25, -4.007], [2.004, 2.834, -4.007], [2.004, 8.501, -4.007], [6.011, 2.834, -4.007], [6.011, 8.501, -4.007], [2.004, 1.417, -2.004], [2.004, 7.084, -2.004], [6.011, 1.417, -2.004], [6.011, 7.084, -2.004], [4.007, 5.667, -2.004], [4.007, 0.0, -2.004], [0.0, 5.667, -2.004], [0.0, 0.0, -2.004], [4.007, 4.25, 0.0], [4.007, 9.918, 0.0], [0.0, 4.25, 0.0], [0.0, 9.918, 0.0], [6.011, 8.501, 0.0], [6.011, 2.834, 0.0], [2.004, 8.501, 0.0], [2.004, 2.834, 0.0], [6.011, 7.084, 2.004], [6.011, 1.417, 2.004], [2.004, 7.084, 2.004], [2.004, 1.417, 2.004], [0.0, 0.0, 2.004], [0.0, 5.667, 2.004], [4.007, 0.0, 2.004], [4.007, 5.667, 2.004], [0.0, 9.918, 4.007], [0.0, 4.25, 4.007], [4.007, 9.918, 4.007], [4.007, 4.25, 4.007], [2.004, 2.834, 4.007], [2.004, 8.501, 4.007], [6.011, 2.834, 4.007], [6.011, 8.501, 4.007], [2.004, 1.417, 6.011], [2.004, 7.084, 6.011], [6.011, 1.417, 6.011], [6.011, 7.084, 6.011], [4.007, 5.667, 6.011], [4.007, 0.0, 6.011], [0.0, 5.667, 6.011], [0.0, 0.0, 6.011], [4.016, 4.281, 8.049], [8.005, 4.281, 8.049], [4.019, 9.929, 8.063], [8.002, 9.929, 8.063], [6.011, 2.868, 7.939], [2.003, 2.877, 7.949], [2.003, 8.548, 7.966], [6.011, 8.482, 8.065], [6.01, 1.422, 9.907], [2.003, 7.068, 9.901], [2.003, 1.414, 9.909], [4.013, 11.326, 10.101], [4.051, 5.756, 10.039], [7.969, 5.757, 10.039], [8.008, 11.327, 10.101], [6.01, 7.174, 10.171], [6.011, 3.127, 11.693], [2.002, 3.116, 11.704], [2.003, 8.45, 11.852], [8.015, 4.454, 12.122], [4.006, 4.453, 12.124], [8.011, 9.762, 12.245], [4.009, 9.762, 12.246], [6.011, 8.281, 12.486], [2.001, 1.224, 13.233], [6.013, 1.238, 13.223], [2.001, 6.997, 13.934], [0.098, 8.777, 14.865], [3.903, 8.777, 14.865], [3.879, 5.189, 14.889], [0.123, 5.189, 14.89], [6.008, 6.986, 14.795], [4.017, 1.324, 14.978], [6.008, 3.362, 14.962], [8.004, 1.327, 14.981], [2.002, 3.256, 15.182], [6.008, 10.639, 15.377], [2.001, 10.678, 15.387], [-0.012, 6.981, 17.159], [4.004, 6.98, 17.161], [6.003, 5.174, 17.177], [1.999, 5.18, 17.194], [4.032, 3.305, 17.24], [6.003, 8.732, 17.197], [6.006, 1.426, 17.153], [1.997, 8.761, 17.238], [2.002, 1.397, 17.193], [4.007, 10.687, 17.277], [7.976, 3.306, 17.237], [-0.01, 10.685, 17.274], [1.995, 6.985, 19.477], [2.001, 3.232, 19.46], [1.997, 10.775, 19.451], [6.01, 6.995, 19.438], [6.002, 3.199, 19.471], [6.007, 10.787, 19.431], [4.016, 5.111, 19.46], [4.001, 1.337, 19.464], [4.005, 8.868, 19.483], [-0.018, 5.108, 19.446], [-0.003, 1.344, 19.458], [-0.008, 8.872, 19.49], [3.996, 6.987, 21.697], [4.012, 3.229, 21.679], [4.008, 10.77, 21.687], [8.019, 6.977, 21.716], [8.001, 3.236, 21.682], [8.005, 10.773, 21.688], [1.996, 5.11, 21.717], [2.001, 1.317, 21.694], [2.0, 8.896, 21.7], [6.011, 5.121, 21.727], [6.009, 1.305, 21.702], [6.006, 8.903, 21.706], [0.006, 8.906, 23.962], [-0.023, 5.096, 23.983], [0.005, 1.336, 23.942], [3.988, 8.898, 23.958], [4.014, 5.114, 23.95], [3.988, 1.318, 23.958], [1.997, 7.001, 23.907], [1.998, 3.219, 23.885], [1.993, 10.782, 23.959], [6.005, 7.027, 23.929], [5.997, 3.194, 23.881], [6.007, 10.781, 24.002]]}}, {"contact_face": "(001)", "contact_strains_percent": [3.9, -2.1], "area_angstrom2": 90.8, "formula": "Ga59Hf23Se57Zn49", "electron_barrier_eV": 0.97, "hole_barrier_eV": 1.32, "interface_energy_J_per_m2": 0.81, "rough_electron_barriers_at_the_semiconductors_upper_and_lower_faces_from_the_field_in_its_middle_eV": [1.21, 0.74], "k_mesh": [6, 2, 1], "largest_force_eV_per_angstrom": 0.109, "relaxation_settled": true, "thickest_mixed_layer_angstrom": 0.0, "contact_atoms": 82, "contact_atoms_over_3.6_angstrom_from_the_semiconductors": 60, "structure_from_the_learned_potential": {"lattice_angstrom": [[0.0, 5.667, 0.0], [-16.029, 0.0, 0.0], [-6.06, 1.693, 42.898]], "species": ["Ga", "Ga", "Ga", "Ga", "Ga", "Ga", "Ga", "Ga", "Ga", "Ga", "Ga", "Ga", "Hf", "Hf", "Ga", "Ga", "Ga", "Ga", "Hf", "Ga", "Hf", "Hf", "Se", "Se", "Se", "Se", "Se", "Se", "Se", "Se", "Zn", "Zn", "Zn", "Zn", "Zn", "Zn", "Zn", "Zn", "Se", "Se", "Se", "Se", "Se", "Se", "Se", "Se", "Zn", "Zn", "Zn", "Zn", "Se", "Se", "Se", "Se", "Zn", "Zn", "Zn", "Zn", "Se", "Se", "Se", "Se", "Zn", "Zn", "Zn", "Zn", "Se", "Se", "Se", "Se", "Zn", "Zn", "Zn", "Zn", "Se", "Se", "Se", "Se", "Zn", "Zn", "Zn", "Zn", "Se", "Se", "Se", "Se", "Zn", "Zn", "Zn", "Zn", "Se", "Se", "Se", "Se", "Zn", "Zn", "Zn", "Zn", "Se", "Se", "Se", "Se", "Zn", "Zn", "Zn", "Zn", "Zn", "Zn", "Se", "Zn", "Se", "Se", "Se", "Zn", "Se", "Zn", "Zn", "Zn", "Se", "Zn", "Se", "Se", "Se", "Se", "Zn", "Se", "Se", "Se", "Hf", "Hf", "Hf", "Hf", "Hf", "Hf", "Ga", "Ga", "Ga", "Ga", "Ga", "Ga", "Ga", "Ga", "Ga", "Ga", "Ga", "Ga", "Ga", "Ga", "Ga", "Ga", "Ga", "Ga", "Hf", "Hf", "Hf", "Hf", "Hf", "Hf", "Ga", "Ga", "Ga", "Ga", "Ga", "Ga", "Ga", "Ga", "Ga", "Ga", "Ga", "Ga", "Ga", "Ga", "Ga", "Ga", "Ga", "Ga", "Hf", "Hf", "Hf", "Hf", "Hf", "Hf", "Ga", "Ga", "Ga", "Ga", "Ga", "Ga"], "cartesian_positions_angstrom": [[-3.509, 5.698, -15.738], [-0.831, 5.781, -15.651], [-11.295, 5.696, -15.607], [-6.072, 2.895, -15.657], [-13.97, 3.094, -15.516], [-8.674, 2.958, -15.575], [-6.106, 0.211, -15.637], [-8.686, 0.187, -15.579], [-11.33, 3.019, -15.493], [-3.314, 2.992, -15.461], [-14.099, 0.265, -15.323], [-0.638, 2.901, -15.322], [-5.004, 4.329, -13.526], [-9.873, 4.443, -13.412], [-4.525, 1.51, -13.395], [-15.993, 0.611, -13.321], [-2.442, 5.573, -13.302], [-12.366, 0.661, -13.292], [-7.283, 1.535, -13.346], [-10.016, 1.638, -13.154], [-14.223, 2.651, -12.818], [-1.924, 2.717, -12.707], [-7.439, 4.424, -12.32], [-12.136, 4.178, -11.961], [-15.986, 4.244, -11.723], [-3.838, 3.916, -11.287], [-6.059, 1.456, -10.196], [-14.001, 1.491, -10.171], [-9.991, 1.347, -10.153], [-1.936, 1.473, -10.1], [-12.022, 5.69, -9.92], [-7.961, 5.683, -9.886], [-15.977, 5.786, -9.765], [-4.011, 0.191, -9.782], [-10.026, 2.73, -8.095], [-6.038, 2.782, -8.08], [-14.0, 2.808, -8.045], [-2.019, 2.851, -8.017], [-8.039, 4.182, -8.015], [-12.006, 4.213, -8.005], [-16.011, 4.221, -7.954], [-4.034, 4.246, -7.94], [-14.025, 1.417, -6.011], [-10.018, 1.417, -6.011], [-6.011, 1.417, -6.011], [-2.004, 1.417, -6.011], [-12.022, 0.0, -6.011], [-8.014, 0.0, -6.011], [-4.007, 0.0, -6.011], [0.0, 0.0, -6.011], [-12.022, 4.25, -4.007], [-8.014, 4.25, -4.007], [-4.007, 4.25, -4.007], [0.0, 4.25, -4.007], [-10.018, 2.834, -4.007], [-6.011, 2.834, -4.007], [-2.004, 2.834, -4.007], [-14.025, 2.834, -4.007], [-10.018, 1.417, -2.004], [-6.011, 1.417, -2.004], [-2.004, 1.417, -2.004], [-14.025, 1.417, -2.004], [-8.014, 0.0, -2.004], [-4.007, 0.0, -2.004], [0.0, 0.0, -2.004], [-12.022, 0.0, -2.004], [-8.014, 4.25, 0.0], [-4.007, 4.25, 0.0], [0.0, 4.25, 0.0], [-12.022, 4.25, 0.0], [-6.011, 2.834, 0.0], [-2.004, 2.834, 0.0], [-14.025, 2.834, 0.0], [-10.018, 2.834, 0.0], [-6.011, 1.417, 2.004], [-2.004, 1.417, 2.004], [-14.025, 1.417, 2.004], [-10.018, 1.417, 2.004], [-4.007, 0.0, 2.004], [0.0, 0.0, 2.004], [-12.022, 0.0, 2.004], [-8.014, 0.0, 2.004], [-4.007, 4.25, 4.007], [0.0, 4.25, 4.007], [-12.022, 4.25, 4.007], [-8.014, 4.25, 4.007], [-2.004, 2.834, 4.007], [-14.025, 2.834, 4.007], [-10.018, 2.834, 4.007], [-6.011, 2.834, 4.007], [-2.004, 1.417, 6.011], [-14.025, 1.417, 6.011], [-10.018, 1.417, 6.011], [-6.011, 1.417, 6.011], [0.0, 0.0, 6.011], [-12.022, 0.0, 6.011], [-8.014, 0.0, 6.011], [-4.007, 0.0, 6.011], [-4.021, 4.233, 7.984], [-16.007, 4.234, 8.002], [-8.035, 4.262, 8.021], [-12.01, 4.292, 8.059], [-1.999, 2.844, 7.994], [-6.047, 2.831, 8.013], [-13.974, 2.836, 8.014], [-10.034, 2.83, 8.029], [-4.04, 5.663, 9.972], [-15.986, 5.691, 9.965], [-1.996, 1.353, 9.953], [-8.063, 5.654, 10.061], [-6.049, 1.399, 10.004], [-13.989, 1.42, 10.031], [-10.031, 1.467, 10.066], [-11.987, 5.634, 10.163], [-4.018, 4.071, 11.81], [-6.214, 2.955, 11.868], [-1.986, 2.817, 11.864], [-13.882, 2.973, 11.897], [-16.017, 4.238, 11.946], [-9.98, 3.094, 11.906], [-8.028, 4.482, 12.162], [-12.009, 4.394, 12.278], [-1.68, 1.687, 14.087], [-14.325, 1.664, 14.08], [-16.032, 5.382, 14.079], [-9.868, 1.79, 14.171], [-6.397, 1.886, 14.201], [-4.397, 4.947, 14.39], [-8.084, 0.677, 15.952], [-0.073, 2.937, 15.991], [-2.715, 0.294, 16.115], [-5.402, 3.315, 16.139], [-13.488, 0.29, 16.13], [-10.744, 3.262, 16.134], [-10.818, 0.355, 16.213], [-13.407, 3.205, 16.32], [-2.733, 3.165, 16.447], [-8.083, 3.537, 16.379], [-0.075, 5.759, 16.639], [-5.405, 0.459, 16.577], [-9.424, 1.828, 18.326], [-12.09, 1.776, 18.339], [-14.763, 1.819, 18.382], [-6.802, 1.884, 18.41], [-1.375, 1.81, 18.425], [-12.098, 4.656, 18.401], [-9.442, 4.719, 18.38], [-4.081, 4.62, 18.481], [-14.74, 4.553, 18.45], [-4.068, 1.794, 18.471], [-6.765, 4.687, 18.453], [-1.446, 4.616, 18.5], [-2.756, 3.228, 20.639], [-0.082, 0.396, 20.618], [-8.098, 3.259, 20.622], [-5.43, 0.417, 20.642], [-13.435, 3.216, 20.598], [-10.766, 0.404, 20.582], [-0.082, 3.224, 20.866], [-13.44, 0.395, 20.693], [-5.427, 3.248, 20.8], [-2.756, 0.402, 20.907], [-10.766, 3.232, 20.589], [-8.098, 0.429, 20.819], [-1.436, 4.622, 22.918], [-14.772, 1.774, 22.864], [-6.744, 4.682, 22.922], [-4.114, 1.835, 22.944], [-12.097, 4.631, 22.822], [-9.43, 1.867, 22.858], [-1.435, 1.82, 22.924], [-14.774, 4.678, 22.862], [-6.757, 1.838, 22.926], [-4.104, 4.651, 22.953], [-12.089, 1.81, 22.838], [-9.434, 4.644, 22.858], [-5.415, 3.245, 25.169], [-2.773, 0.428, 25.121], [-10.772, 3.236, 25.043], [-8.088, 0.389, 25.099], [-0.094, 3.225, 25.081], [-13.445, 0.397, 25.04], [-2.751, 3.259, 25.381], [-0.084, 0.382, 25.211], [-8.094, 3.259, 25.187], [-5.43, 0.4, 25.47], [-13.452, 3.232, 25.075], [-10.774, 0.384, 25.126]]}, "structure_relaxed_in_r2scan": {"lattice_angstrom": [[0.0, 5.667, 0.0], [-16.029, 0.0, 0.0], [-5.913, 1.75, 42.946]], "species": ["Ga", "Ga", "Ga", "Ga", "Ga", "Ga", "Ga", "Ga", "Ga", "Ga", "Ga", "Ga", "Hf", "Hf", "Ga", "Ga", "Ga", "Ga", "Hf", "Ga", "Hf", "Hf", "Se", "Se", "Se", "Se", "Se", "Se", "Se", "Se", "Zn", "Zn", "Zn", "Zn", "Zn", "Zn", "Zn", "Zn", "Se", "Se", "Se", "Se", "Se", "Se", "Se", "Se", "Zn", "Zn", "Zn", "Zn", "Se", "Se", "Se", "Se", "Zn", "Zn", "Zn", "Zn", "Se", "Se", "Se", "Se", "Zn", "Zn", "Zn", "Zn", "Se", "Se", "Se", "Se", "Zn", "Zn", "Zn", "Zn", "Se", "Se", "Se", "Se", "Zn", "Zn", "Zn", "Zn", "Se", "Se", "Se", "Se", "Zn", "Zn", "Zn", "Zn", "Se", "Se", "Se", "Se", "Zn", "Zn", "Zn", "Zn", "Se", "Se", "Se", "Se", "Zn", "Zn", "Zn", "Zn", "Zn", "Zn", "Se", "Zn", "Se", "Se", "Se", "Zn", "Se", "Zn", "Zn", "Zn", "Se", "Zn", "Se", "Se", "Se", "Se", "Zn", "Se", "Se", "Se", "Hf", "Hf", "Hf", "Hf", "Hf", "Hf", "Ga", "Ga", "Ga", "Ga", "Ga", "Ga", "Ga", "Ga", "Ga", "Ga", "Ga", "Ga", "Ga", "Ga", "Ga", "Ga", "Ga", "Ga", "Hf", "Hf", "Hf", "Hf", "Hf", "Hf", "Ga", "Ga", "Ga", "Ga", "Ga", "Ga", "Ga", "Ga", "Ga", "Ga", "Ga", "Ga", "Ga", "Ga", "Ga", "Ga", "Ga", "Ga", "Hf", "Hf", "Hf", "Hf", "Hf", "Hf", "Ga", "Ga", "Ga", "Ga", "Ga", "Ga"], "cartesian_positions_angstrom": [[-3.64, 5.557, -15.728], [-0.877, 5.512, -15.623], [-11.458, 5.574, -15.666], [-6.203, 2.934, -15.752], [-14.199, 2.95, -15.49], [-8.815, 2.944, -15.687], [-6.243, 0.218, -15.719], [-8.842, 0.221, -15.664], [-11.486, 2.908, -15.5], [-3.534, 2.938, -15.525], [-14.229, 0.05, -15.418], [-0.83, 2.79, -15.434], [-5.239, 4.404, -13.602], [-9.901, 4.397, -13.535], [-4.714, 1.663, -13.323], [-15.996, 0.625, -13.358], [-2.648, 5.896, -13.367], [-12.467, 0.364, -13.339], [-7.464, 1.689, -13.434], [-10.279, 1.637, -13.213], [-13.899, 2.61, -12.762], [-1.802, 2.77, -12.724], [-7.564, 4.457, -12.31], [-11.944, 4.089, -11.788], [-15.803, 4.218, -11.85], [-3.616, 4.208, -11.568], [-5.98, 1.508, -10.149], [-13.95, 1.454, -10.138], [-9.944, 1.415, -10.106], [-1.864, 1.518, -10.117], [-11.933, 5.735, -9.852], [-7.926, 5.782, -9.808], [-15.942, 5.742, -9.85], [-3.951, 0.251, -9.76], [-9.994, 2.755, -8.073], [-5.993, 2.797, -8.063], [-13.981, 2.802, -8.054], [-1.96, 2.847, -8.028], [-7.995, 4.203, -7.999], [-11.987, 4.209, -7.974], [-15.978, 4.234, -7.974], [-3.98, 4.248, -7.978], [-14.025, 1.417, -6.011], [-10.018, 1.417, -6.011], [-6.011, 1.417, -6.011], [-2.004, 1.417, -6.011], [-12.022, 0.0, -6.011], [-8.014, 0.0, -6.011], [-4.007, 0.0, -6.011], [0.0, 0.0, -6.011], [-12.022, 4.25, -4.007], [-8.014, 4.25, -4.007], [-4.007, 4.25, -4.007], [0.0, 4.25, -4.007], [-10.018, 2.834, -4.007], [-6.011, 2.834, -4.007], [-2.004, 2.834, -4.007], [-14.025, 2.834, -4.007], [-10.018, 1.417, -2.004], [-6.011, 1.417, -2.004], [-2.004, 1.417, -2.004], [-14.025, 1.417, -2.004], [-8.014, 0.0, -2.004], [-4.007, 0.0, -2.004], [0.0, 0.0, -2.004], [-12.022, 0.0, -2.004], [-8.014, 4.25, 0.0], [-4.007, 4.25, 0.0], [0.0, 4.25, 0.0], [-12.022, 4.25, 0.0], [-6.011, 2.834, 0.0], [-2.004, 2.834, 0.0], [-14.025, 2.834, 0.0], [-10.018, 2.834, 0.0], [-6.011, 1.417, 2.004], [-2.004, 1.417, 2.004], [-14.025, 1.417, 2.004], [-10.018, 1.417, 2.004], [-4.007, 0.0, 2.004], [0.0, 0.0, 2.004], [-12.022, 0.0, 2.004], [-8.014, 0.0, 2.004], [-4.007, 4.25, 4.007], [0.0, 4.25, 4.007], [-12.022, 4.25, 4.007], [-8.014, 4.25, 4.007], [-2.004, 2.834, 4.007], [-14.025, 2.834, 4.007], [-10.018, 2.834, 4.007], [-6.011, 2.834, 4.007], [-2.004, 1.417, 6.011], [-14.025, 1.417, 6.011], [-10.018, 1.417, 6.011], [-6.011, 1.417, 6.011], [0.0, 0.0, 6.011], [-12.022, 0.0, 6.011], [-8.014, 0.0, 6.011], [-4.007, 0.0, 6.011], [-4.023, 4.236, 7.973], [-16.01, 4.239, 8.001], [-8.037, 4.256, 8.02], [-12.016, 4.283, 8.043], [-2.005, 2.851, 7.998], [-6.045, 2.833, 8.016], [-13.987, 2.839, 8.012], [-10.034, 2.83, 8.02], [-4.038, 5.674, 9.963], [-15.996, 5.697, 9.968], [-1.993, 1.364, 9.952], [-8.052, 5.634, 10.073], [-6.054, 1.384, 9.994], [-14.004, 1.436, 10.031], [-10.037, 1.436, 10.036], [-12.018, 5.635, 10.133], [-4.023, 4.069, 11.769], [-6.189, 2.936, 11.866], [-1.963, 2.853, 11.851], [-13.932, 3.011, 11.886], [-16.029, 4.301, 11.976], [-10.013, 3.127, 11.785], [-8.037, 4.43, 12.161], [-12.02, 4.394, 12.219], [-1.705, 1.8, 14.155], [-14.367, 1.734, 14.138], [-16.124, 5.37, 14.198], [-9.813, 1.813, 14.164], [-6.35, 1.772, 14.211], [-4.304, 4.841, 14.457], [-8.111, 0.687, 15.982], [-0.056, 3.055, 16.064], [-2.669, 0.368, 16.118], [-5.442, 3.232, 16.143], [-13.536, 0.31, 16.117], [-10.68, 3.218, 16.163], [-10.864, 0.211, 15.747], [-13.366, 3.236, 16.286], [-2.729, 3.234, 16.629], [-8.084, 3.463, 16.766], [-0.072, 5.868, 16.8], [-5.422, 0.392, 16.524], [-9.493, 1.743, 18.373], [-12.086, 1.757, 18.324], [-14.734, 1.863, 18.444], [-6.78, 1.803, 18.503], [-1.376, 1.845, 18.512], [-12.09, 4.684, 18.404], [-9.487, 4.805, 18.456], [-4.09, 4.65, 18.5], [-14.751, 4.538, 18.511], [-4.088, 1.767, 18.496], [-6.724, 4.703, 18.58], [-1.421, 4.648, 18.6], [-2.756, 3.224, 20.678], [-0.075, 0.417, 20.663], [-8.106, 3.244, 20.653], [-5.424, 0.406, 20.688], [-13.439, 3.257, 20.64], [-10.753, 0.398, 20.635], [-0.081, 3.233, 20.919], [-13.427, 0.425, 20.678], [-5.432, 3.239, 20.828], [-2.753, 0.397, 20.841], [-10.77, 3.224, 20.562], [-8.095, 0.418, 20.899], [-1.436, 4.633, 22.942], [-14.773, 1.801, 22.892], [-6.75, 4.642, 22.955], [-4.099, 1.796, 22.978], [-12.094, 4.646, 22.831], [-9.414, 1.864, 22.897], [-1.444, 1.814, 22.963], [-14.753, 4.69, 22.89], [-6.762, 1.836, 22.969], [-4.09, 4.624, 22.965], [-12.095, 1.84, 22.836], [-9.418, 4.595, 22.886], [-5.418, 3.237, 25.179], [-2.76, 0.371, 25.135], [-10.745, 3.235, 25.079], [-8.087, 0.37, 25.104], [-0.103, 3.239, 25.102], [-13.428, 0.457, 25.033], [-2.768, 3.221, 25.522], [-0.072, 0.396, 25.169], [-8.081, 3.217, 25.478], [-5.419, 0.377, 25.342], [-13.438, 3.284, 25.081], [-10.76, 0.394, 24.953]]}}, {"contact_face": "(112)", "contact_strains_percent": [3.9, 1.4], "area_angstrom2": 90.8, "formula": "Ga50Hf18Se61Zn52", "electron_barrier_eV": 0.95, "hole_barrier_eV": 1.34, "interface_energy_J_per_m2": 0.74, "rough_electron_barriers_at_the_semiconductors_upper_and_lower_faces_from_the_field_in_its_middle_eV": [0.68, 1.23], "k_mesh": [6, 2, 1], "largest_force_eV_per_angstrom": 0.087, "relaxation_settled": true, "thickest_mixed_layer_angstrom": 1.8, "contact_atoms": 68, "contact_atoms_over_3.6_angstrom_from_the_semiconductors": 39, "structure_from_the_learned_potential": {"lattice_angstrom": [[0.0, 5.667, 0.0], [-16.029, 0.0, 0.0], [-3.087, 0.884, 42.508]], "species": ["Ga", "Ga", "Ga", "Ga", "Ga", "Ga", "Ga", "Ga", "Ga", "Hf", "Hf", "Hf", "Ga", "Ga", "Ga", "Ga", "Ga", "Ga", "Hf", "Hf", "Ga", "Hf", "Se", "Ga", "Se", "Se", "Se", "Ga", "Se", "Se", "Se", "Se", "Zn", "Se", "Zn", "Zn", "Zn", "Se", "Se", "Zn", "Se", "Se", "Zn", "Zn", "Zn", "Zn", "Zn", "Zn", "Zn", "Se", "Se", "Se", "Se", "Se", "Se", "Se", "Se", "Zn", "Zn", "Zn", "Zn", "Se", "Se", "Se", "Se", "Zn", "Zn", "Zn", "Zn", "Se", "Se", "Se", "Se", "Zn", "Zn", "Zn", "Zn", "Se", "Se", "Se", "Se", "Zn", "Zn", "Zn", "Zn", "Se", "Se", "Se", "Se", "Zn", "Zn", "Zn", "Zn", "Se", "Se", "Se", "Se", "Zn", "Zn", "Zn", "Zn", "Se", "Se", "Se", "Se", "Zn", "Zn", "Zn", "Zn", "Se", "Se", "Se", "Se", "Zn", "Zn", "Zn", "Zn", "Se", "Zn", "Zn", "Se", "Zn", "Se", "Zn", "Se", "Zn", "Zn", "Zn", "Se", "Se", "Zn", "Se", "Se", "Se", "Se", "Se", "Se", "Hf", "Hf", "Hf", "Ga", "Hf", "Ga", "Ga", "Ga", "Hf", "Hf", "Ga", "Ga", "Ga", "Ga", "Ga", "Ga", "Ga", "Ga", "Ga", "Ga", "Ga", "Ga", "Ga", "Ga", "Ga", "Ga", "Ga", "Ga", "Ga", "Hf", "Hf", "Hf", "Ga", "Ga", "Ga", "Ga", "Ga", "Ga", "Ga", "Ga", "Ga", "Hf", "Hf", "Hf"], "cartesian_positions_angstrom": [[-8.856, 2.096, -18.666], [-8.818, 4.963, -18.642], [-6.126, 0.662, -18.704], [-3.541, 2.184, -18.613], [-14.186, 5.028, -18.476], [-3.526, 4.983, -18.606], [-11.406, 0.611, -18.64], [-14.252, 2.095, -18.476], [-1.066, 0.805, -18.39], [-6.181, 3.481, -18.497], [-11.488, 3.447, -18.429], [-0.801, 3.65, -18.303], [-12.728, 1.89, -16.349], [-7.429, 5.03, -16.353], [-2.46, 2.356, -16.29], [-9.551, 3.511, -16.28], [-12.672, 4.771, -16.313], [-7.47, 1.964, -16.299], [-4.918, 0.793, -16.313], [-10.07, 0.643, -16.251], [-2.55, 4.877, -16.181], [-15.512, 0.798, -16.126], [-15.57, 3.818, -15.861], [-4.944, 3.691, -15.782], [-1.682, 0.849, -14.527], [-5.864, 1.958, -14.185], [-13.953, 1.453, -14.003], [-12.093, 5.49, -13.976], [-10.097, 1.264, -13.774], [-7.982, 4.368, -12.195], [-0.034, 4.356, -12.159], [-3.984, 4.386, -12.16], [-14.198, 2.897, -11.927], [-12.045, 4.17, -11.938], [-9.865, 2.941, -11.896], [-5.98, 3.088, -11.792], [-2.027, 3.185, -11.582], [-6.021, 1.412, -10.032], [-14.038, 1.41, -10.009], [-8.016, 5.614, -10.113], [-1.993, 1.392, -9.993], [-10.0, 1.423, -9.99], [-4.022, 5.654, -10.091], [-16.011, 5.606, -10.08], [-12.011, 5.718, -9.99], [-6.007, 2.826, -8.025], [-2.014, 2.834, -8.003], [-14.037, 2.842, -8.006], [-9.992, 2.85, -7.996], [-4.01, 4.262, -8.03], [-8.002, 4.267, -8.031], [-12.021, 4.251, -8.02], [-0.008, 4.254, -8.015], [-14.025, 1.417, -6.011], [-10.018, 1.417, -6.011], [-6.011, 1.417, -6.011], [-2.004, 1.417, -6.011], [-12.022, 0.0, -6.011], [-8.014, 0.0, -6.011], [-4.007, 0.0, -6.011], [0.0, 0.0, -6.011], [-12.022, 4.25, -4.007], [-8.014, 4.25, -4.007], [-4.007, 4.25, -4.007], [0.0, 4.25, -4.007], [-10.018, 2.834, -4.007], [-6.011, 2.834, -4.007], [-2.004, 2.834, -4.007], [-14.025, 2.834, -4.007], [-10.018, 1.417, -2.004], [-6.011, 1.417, -2.004], [-2.004, 1.417, -2.004], [-14.025, 1.417, -2.004], [-8.014, 0.0, -2.004], [-4.007, 0.0, -2.004], [0.0, 0.0, -2.004], [-12.022, 0.0, -2.004], [-8.014, 4.25, 0.0], [-4.007, 4.25, 0.0], [0.0, 4.25, 0.0], [-12.022, 4.25, 0.0], [-6.011, 2.834, 0.0], [-2.004, 2.834, 0.0], [-14.025, 2.834, 0.0], [-10.018, 2.834, 0.0], [-6.011, 1.417, 2.004], [-2.004, 1.417, 2.004], [-14.025, 1.417, 2.004], [-10.018, 1.417, 2.004], [-4.007, 0.0, 2.004], [0.0, 0.0, 2.004], [-12.022, 0.0, 2.004], [-8.014, 0.0, 2.004], [-4.007, 4.25, 4.007], [0.0, 4.25, 4.007], [-12.022, 4.25, 4.007], [-8.014, 4.25, 4.007], [-2.004, 2.834, 4.007], [-14.025, 2.834, 4.007], [-10.018, 2.834, 4.007], [-6.011, 2.834, 4.007], [-2.004, 1.417, 6.011], [-14.025, 1.417, 6.011], [-10.018, 1.417, 6.011], [-6.011, 1.417, 6.011], [0.0, 0.0, 6.011], [-12.022, 0.0, 6.011], [-8.014, 0.0, 6.011], [-4.007, 0.0, 6.011], [-12.029, 4.227, 8.008], [-4.002, 4.268, 8.04], [-8.013, 4.259, 8.049], [-0.009, 4.265, 8.061], [-10.013, 2.846, 7.968], [-6.006, 2.852, 7.98], [-14.044, 2.834, 7.988], [-2.0, 2.835, 8.015], [-10.045, 1.352, 9.927], [-12.027, 5.572, 10.039], [-4.005, 5.728, 10.01], [-13.999, 1.362, 9.966], [-8.015, 5.692, 10.044], [-6.031, 1.458, 10.002], [-0.004, 5.689, 10.074], [-1.996, 1.458, 10.077], [-9.984, 2.868, 11.74], [-14.017, 2.814, 11.865], [-6.103, 2.976, 11.904], [-11.984, 4.224, 12.111], [-4.051, 4.353, 12.059], [-2.026, 2.901, 12.065], [-15.973, 4.296, 12.134], [-8.121, 4.357, 12.162], [-6.278, 1.324, 13.753], [-9.677, 1.568, 13.974], [-14.557, 1.645, 13.996], [-2.083, 1.343, 14.068], [-4.224, 5.546, 14.568], [-9.548, 4.426, 14.675], [-14.904, 4.513, 14.774], [-4.568, 2.844, 14.958], [-12.151, 1.615, 15.042], [-1.631, 3.846, 15.047], [-12.208, 4.454, 15.095], [-6.808, 4.253, 15.427], [-7.831, 1.397, 16.071], [-2.823, 1.659, 16.953], [-0.295, 5.791, 16.982], [-13.576, 3.066, 17.106], [-10.814, 0.194, 17.092], [-13.583, 0.221, 17.111], [-10.846, 2.986, 17.104], [-0.204, 3.019, 17.046], [-3.083, 4.522, 17.073], [-5.478, 5.812, 17.19], [-8.601, 4.341, 17.251], [-5.588, 2.828, 17.356], [-1.467, 1.63, 19.344], [-7.046, 1.578, 19.239], [-12.601, 1.613, 19.422], [-14.916, 3.166, 19.455], [-4.06, 3.016, 19.393], [-9.505, 3.02, 19.395], [-14.938, 0.083, 19.419], [-4.081, 0.261, 19.384], [-9.497, 0.23, 19.362], [-12.145, 4.449, 19.339], [-1.483, 4.455, 19.389], [-6.805, 4.436, 19.372], [-16.259, 4.452, 21.858], [-5.167, 4.444, 21.62], [-10.662, 4.434, 21.625], [-13.422, 5.772, 21.672], [-2.702, 5.936, 21.744], [-8.02, 5.813, 21.638], [-13.416, 3.092, 21.67], [-2.7, 2.974, 21.761], [-8.007, 3.063, 21.643], [-10.758, 1.6, 21.576], [-16.055, 1.626, 21.651], [-5.38, 1.606, 21.639]]}, "structure_relaxed_in_r2scan": {"lattice_angstrom": [[0.0, 5.667, 0.0], [-16.029, 0.0, 0.0], [-3.07, 0.925, 42.462]], "species": ["Ga", "Ga", "Ga", "Ga", "Ga", "Ga", "Ga", "Ga", "Ga", "Hf", "Hf", "Hf", "Ga", "Ga", "Ga", "Ga", "Ga", "Ga", "Hf", "Hf", "Ga", "Hf", "Se", "Ga", "Se", "Se", "Se", "Ga", "Se", "Se", "Se", "Se", "Zn", "Se", "Zn", "Zn", "Zn", "Se", "Se", "Zn", "Se", "Se", "Zn", "Zn", "Zn", "Zn", "Zn", "Zn", "Zn", "Se", "Se", "Se", "Se", "Se", "Se", "Se", "Se", "Zn", "Zn", "Zn", "Zn", "Se", "Se", "Se", "Se", "Zn", "Zn", "Zn", "Zn", "Se", "Se", "Se", "Se", "Zn", "Zn", "Zn", "Zn", "Se", "Se", "Se", "Se", "Zn", "Zn", "Zn", "Zn", "Se", "Se", "Se", "Se", "Zn", "Zn", "Zn", "Zn", "Se", "Se", "Se", "Se", "Zn", "Zn", "Zn", "Zn", "Se", "Se", "Se", "Se", "Zn", "Zn", "Zn", "Zn", "Se", "Se", "Se", "Se", "Zn", "Zn", "Zn", "Zn", "Se", "Zn", "Zn", "Se", "Zn", "Se", "Zn", "Se", "Zn", "Zn", "Zn", "Se", "Se", "Zn", "Se", "Se", "Se", "Se", "Se", "Se", "Hf", "Hf", "Hf", "Ga", "Hf", "Ga", "Ga", "Ga", "Hf", "Hf", "Ga", "Ga", "Ga", "Ga", "Ga", "Ga", "Ga", "Ga", "Ga", "Ga", "Ga", "Ga", "Ga", "Ga", "Ga", "Ga", "Ga", "Ga", "Ga", "Hf", "Hf", "Hf", "Ga", "Ga", "Ga", "Ga", "Ga", "Ga", "Ga", "Ga", "Ga", "Hf", "Hf", "Hf"], "cartesian_positions_angstrom": [[-8.868, 2.034, -18.662], [-8.811, 4.919, -18.628], [-6.181, 0.618, -18.668], [-3.589, 2.096, -18.608], [-14.235, 5.071, -18.53], [-3.574, 4.925, -18.586], [-11.496, 0.57, -18.577], [-14.246, 2.136, -18.447], [-1.106, 0.828, -18.341], [-6.182, 3.442, -18.508], [-11.471, 3.406, -18.372], [-0.767, 3.675, -18.257], [-12.718, 2.027, -16.32], [-7.388, 5.019, -16.364], [-2.506, 2.374, -16.261], [-9.494, 3.497, -16.266], [-12.706, 4.824, -16.345], [-7.455, 1.974, -16.331], [-4.91, 0.798, -16.273], [-10.084, 0.652, -16.234], [-2.525, 4.91, -16.188], [-15.516, 0.814, -16.133], [-15.541, 3.844, -15.828], [-4.979, 3.694, -15.764], [-1.633, 0.877, -14.518], [-5.897, 1.976, -14.173], [-13.866, 1.505, -14.053], [-12.022, 5.538, -14.01], [-10.01, 1.252, -13.767], [-7.982, 4.376, -12.16], [-0.027, 4.352, -12.15], [-3.98, 4.386, -12.148], [-14.175, 2.911, -11.943], [-12.032, 4.194, -11.975], [-9.858, 2.942, -11.87], [-5.982, 3.103, -11.767], [-2.022, 3.188, -11.57], [-6.016, 1.416, -10.019], [-14.035, 1.414, -10.024], [-8.013, 5.621, -10.097], [-1.988, 1.392, -9.986], [-10.002, 1.423, -9.975], [-4.019, 5.659, -10.09], [-16.01, 5.608, -10.082], [-12.012, 5.715, -10.007], [-6.004, 2.832, -8.021], [-2.013, 2.839, -8.003], [-14.036, 2.84, -8.015], [-9.998, 2.858, -7.994], [-4.007, 4.266, -8.027], [-8.002, 4.266, -8.02], [-12.024, 4.256, -8.023], [-0.002, 4.256, -8.015], [-14.025, 1.417, -6.011], [-10.018, 1.417, -6.011], [-6.011, 1.417, -6.011], [-2.004, 1.417, -6.011], [-12.022, 0.0, -6.011], [-8.014, 0.0, -6.011], [-4.007, 0.0, -6.011], [0.0, 0.0, -6.011], [-12.022, 4.25, -4.007], [-8.014, 4.25, -4.007], [-4.007, 4.25, -4.007], [0.0, 4.25, -4.007], [-10.018, 2.834, -4.007], [-6.011, 2.834, -4.007], [-2.004, 2.834, -4.007], [-14.025, 2.834, -4.007], [-10.018, 1.417, -2.004], [-6.011, 1.417, -2.004], [-2.004, 1.417, -2.004], [-14.025, 1.417, -2.004], [-8.014, 0.0, -2.004], [-4.007, 0.0, -2.004], [0.0, 0.0, -2.004], [-12.022, 0.0, -2.004], [-8.014, 4.25, 0.0], [-4.007, 4.25, 0.0], [0.0, 4.25, 0.0], [-12.022, 4.25, 0.0], [-6.011, 2.834, 0.0], [-2.004, 2.834, 0.0], [-14.025, 2.834, 0.0], [-10.018, 2.834, 0.0], [-6.011, 1.417, 2.004], [-2.004, 1.417, 2.004], [-14.025, 1.417, 2.004], [-10.018, 1.417, 2.004], [-4.007, 0.0, 2.004], [0.0, 0.0, 2.004], [-12.022, 0.0, 2.004], [-8.014, 0.0, 2.004], [-4.007, 4.25, 4.007], [0.0, 4.25, 4.007], [-12.022, 4.25, 4.007], [-8.014, 4.25, 4.007], [-2.004, 2.834, 4.007], [-14.025, 2.834, 4.007], [-10.018, 2.834, 4.007], [-6.011, 2.834, 4.007], [-2.004, 1.417, 6.011], [-14.025, 1.417, 6.011], [-10.018, 1.417, 6.011], [-6.011, 1.417, 6.011], [0.0, 0.0, 6.011], [-12.022, 0.0, 6.011], [-8.014, 0.0, 6.011], [-4.007, 0.0, 6.011], [-12.01, 4.221, 7.996], [-3.976, 4.261, 8.023], [-8.004, 4.251, 8.034], [0.012, 4.267, 8.063], [-9.997, 2.833, 7.987], [-5.992, 2.866, 7.959], [-14.028, 2.832, 7.999], [-1.976, 2.826, 8.032], [-10.0, 1.329, 9.94], [-11.991, 5.56, 10.038], [-3.97, 5.727, 10.002], [-13.962, 1.358, 9.968], [-7.982, 5.643, 10.063], [-6.01, 1.422, 9.918], [0.031, 5.677, 10.1], [-1.954, 1.451, 10.091], [-9.924, 2.806, 11.792], [-13.96, 2.781, 11.905], [-6.002, 2.893, 11.859], [-11.911, 4.19, 12.067], [-4.0, 4.309, 11.997], [-2.002, 2.869, 12.121], [-15.926, 4.275, 12.143], [-8.052, 4.298, 12.162], [-6.144, 1.199, 13.594], [-9.653, 1.597, 14.142], [-14.554, 1.618, 14.012], [-2.08, 1.28, 14.155], [-4.18, 5.365, 14.546], [-9.561, 4.457, 14.643], [-14.909, 4.566, 14.78], [-4.742, 2.675, 14.905], [-12.183, 1.645, 15.129], [-1.739, 3.779, 14.918], [-12.22, 4.475, 15.022], [-6.826, 4.33, 15.521], [-8.266, 1.734, 16.753], [-2.891, 1.688, 16.944], [-0.323, 5.87, 16.979], [-13.651, 3.117, 17.116], [-10.917, 0.243, 17.151], [-13.637, 0.212, 17.132], [-10.892, 3.08, 17.15], [-0.279, 3.048, 17.011], [-2.994, 4.563, 17.064], [-5.533, 5.919, 17.124], [-8.677, 4.566, 17.275], [-5.602, 2.876, 17.362], [-1.426, 1.647, 19.272], [-6.993, 1.638, 19.353], [-12.747, 1.645, 19.419], [-14.983, 3.172, 19.444], [-4.079, 3.088, 19.392], [-9.505, 2.991, 19.329], [-15.0, 0.126, 19.441], [-4.126, 0.25, 19.352], [-9.497, 0.259, 19.381], [-12.184, 4.476, 19.327], [-1.498, 4.474, 19.379], [-6.807, 4.491, 19.348], [-16.248, 4.493, 21.854], [-5.207, 4.471, 21.672], [-10.704, 4.448, 21.626], [-13.444, 5.804, 21.691], [-2.711, 5.923, 21.649], [-8.03, 5.858, 21.635], [-13.445, 3.096, 21.674], [-2.709, 3.015, 21.718], [-8.016, 3.094, 21.596], [-10.799, 1.623, 21.509], [-16.08, 1.668, 21.642], [-5.388, 1.628, 21.646]]}}, {"contact_face": "(112)", "contact_strains_percent": [6.2, -0.8], "area_angstrom2": 90.8, "formula": "Ga52Hf20Se61Zn53", "electron_barrier_eV": 0.77, "hole_barrier_eV": 1.52, "interface_energy_J_per_m2": 0.8, "rough_electron_barriers_at_the_semiconductors_upper_and_lower_faces_from_the_field_in_its_middle_eV": [0.88, 0.66], "k_mesh": [4, 2, 1], "largest_force_eV_per_angstrom": 0.029, "relaxation_settled": true, "thickest_mixed_layer_angstrom": 3.1, "contact_atoms": 72, "contact_atoms_over_3.6_angstrom_from_the_semiconductors": 45, "structure_from_the_learned_potential": {"lattice_angstrom": [[-8.015, 0.0, 0.0], [-4.007, -11.334, 0.0], [1.986, 1.722, 43.42]], "species": ["Ga", "Ga", "Ga", "Ga", "Ga", "Ga", "Ga", "Ga", "Ga", "Hf", "Hf", "Hf", "Ga", "Ga", "Ga", "Ga", "Ga", "Ga", "Hf", "Hf", "Ga", "Hf", "Ga", "Ga", "Se", "Zn", "Se", "Ga", "Hf", "Se", "Se", "Se", "Zn", "Se", "Zn", "Zn", "Se", "Se", "Zn", "Se", "Se", "Zn", "Se", "Se", "Zn", "Zn", "Zn", "Zn", "Zn", "Zn", "Zn", "Se", "Se", "Se", "Se", "Se", "Se", "Se", "Se", "Zn", "Zn", "Zn", "Zn", "Se", "Se", "Se", "Se", "Zn", "Zn", "Zn", "Zn", "Se", "Se", "Se", "Se", "Zn", "Zn", "Zn", "Zn", "Se", "Se", "Se", "Se", "Zn", "Zn", "Zn", "Zn", "Se", "Se", "Se", "Se", "Zn", "Zn", "Zn", "Zn", "Se", "Se", "Se", "Se", "Zn", "Zn", "Zn", "Zn", "Se", "Se", "Se", "Se", "Zn", "Zn", "Zn", "Zn", "Se", "Se", "Se", "Se", "Zn", "Zn", "Zn", "Zn", "Zn", "Se", "Se", "Se", "Zn", "Zn", "Zn", "Se", "Se", "Zn", "Zn", "Zn", "Se", "Se", "Se", "Ga", "Se", "Se", "Se", "Hf", "Se", "Se", "Hf", "Hf", "Hf", "Ga", "Ga", "Zn", "Ga", "Ga", "Ga", "Hf", "Ga", "Hf", "Ga", "Hf", "Ga", "Ga", "Ga", "Ga", "Ga", "Ga", "Ga", "Ga", "Ga", "Ga", "Hf", "Hf", "Hf", "Ga", "Ga", "Ga", "Ga", "Ga", "Ga", "Ga", "Ga", "Ga", "Hf", "Hf", "Hf", "Ga", "Ga", "Ga", "Ga", "Ga", "Ga"], "cartesian_positions_angstrom": [[-3.702, -0.228, -18.82], [-9.822, -5.813, -18.79], [-8.962, -8.496, -18.818], [-7.716, -3.881, -18.798], [-5.722, -2.072, -18.751], [-4.81, -4.846, -18.823], [-0.818, -1.046, -18.773], [-3.766, -7.734, -18.701], [-5.775, -9.621, -18.59], [-6.776, -6.766, -18.639], [-2.774, -2.976, -18.677], [-10.808, -10.561, -18.638], [-8.768, -10.465, -16.677], [-8.232, -5.359, -16.63], [-2.935, -4.826, -16.579], [-4.839, -6.818, -16.523], [-6.819, -1.205, -16.495], [-7.014, -8.58, -16.428], [-1.921, -0.157, -16.445], [-5.821, -3.952, -16.466], [-8.854, -2.805, -16.302], [-9.876, -7.685, -16.35], [-3.981, -1.942, -16.167], [-3.806, -9.659, -16.03], [-6.008, -9.751, -14.328], [-4.036, -0.169, -14.247], [-9.895, -9.671, -14.201], [-8.863, -6.389, -14.201], [-3.899, -5.813, -14.156], [-5.994, -4.379, -13.862], [-1.957, -4.16, -13.767], [-8.002, -1.257, -12.216], [-6.034, -8.595, -12.042], [-4.025, -1.353, -12.084], [-6.1, -2.699, -11.978], [-9.951, -8.636, -11.957], [-8.005, -7.122, -11.988], [-3.986, -7.204, -11.944], [-1.912, -2.613, -11.832], [-6.0, -9.953, -10.048], [-6.014, -4.21, -10.038], [-8.005, -0.1, -10.103], [-2.009, -4.22, -9.997], [-10.034, -9.961, -9.971], [-4.015, 0.004, -10.023], [-8.011, -5.61, -9.989], [-4.019, -5.611, -9.962], [-6.01, -8.511, -8.023], [-10.016, -8.492, -7.998], [-6.017, -2.822, -7.996], [-1.997, -2.818, -7.977], [-8.01, -7.082, -8.036], [-4.007, -1.416, -8.029], [-8.017, -1.411, -8.027], [-4.012, -7.084, -8.023], [-10.018, -9.918, -6.011], [-6.011, -9.918, -6.011], [-6.011, -4.25, -6.011], [-2.004, -4.25, -6.011], [-8.014, -5.667, -6.011], [-4.007, -5.667, -6.011], [-4.007, 0.0, -6.011], [0.0, 0.0, -6.011], [-8.014, -7.084, -4.007], [-4.007, -7.084, -4.007], [-4.007, -1.417, -4.007], [-8.014, -1.417, -4.007], [-6.011, -2.834, -4.007], [-2.004, -2.834, -4.007], [-6.011, -8.501, -4.007], [-10.018, -8.501, -4.007], [-6.011, -4.25, -2.004], [-2.004, -4.25, -2.004], [-6.011, -9.918, -2.004], [-10.018, -9.918, -2.004], [-4.007, 0.0, -2.004], [0.0, 0.0, -2.004], [-4.007, -5.667, -2.004], [-8.014, -5.667, -2.004], [-4.007, -1.417, 0.0], [-8.014, -1.417, 0.0], [-4.007, -7.084, 0.0], [-8.014, -7.084, 0.0], [-6.011, -8.501, 0.0], [-10.018, -8.501, 0.0], [-2.004, -2.834, 0.0], [-6.011, -2.834, 0.0], [-6.011, -9.918, 2.004], [-10.018, -9.918, 2.004], [-2.004, -4.25, 2.004], [-6.011, -4.25, 2.004], [-4.007, -5.667, 2.004], [-8.014, -5.667, 2.004], [0.0, 0.0, 2.004], [-4.007, 0.0, 2.004], [-4.007, -7.084, 4.007], [-8.014, -7.084, 4.007], [-8.014, -1.417, 4.007], [-4.007, -1.417, 4.007], [-2.004, -2.834, 4.007], [-6.011, -2.834, 4.007], [-10.018, -8.501, 4.007], [-6.011, -8.501, 4.007], [-2.004, -4.25, 6.011], [-6.011, -4.25, 6.011], [-10.018, -9.918, 6.011], [-6.011, -9.918, 6.011], [0.0, 0.0, 6.011], [-4.007, 0.0, 6.011], [-8.014, -5.667, 6.011], [-4.007, -5.667, 6.011], [-8.024, -7.138, 7.935], [-4.02, -1.374, 8.008], [-4.004, -7.1, 8.043], [-7.998, -1.392, 8.108], [-2.018, -2.767, 7.964], [-5.992, -2.8, 7.976], [-5.988, -8.53, 8.008], [-10.043, -8.562, 8.09], [-8.015, -5.451, 9.688], [-2.055, -4.217, 9.949], [-6.01, -10.053, 9.97], [-5.966, -4.209, 9.977], [-3.985, -5.743, 10.09], [-4.076, -0.084, 10.1], [-7.992, -0.06, 10.231], [-10.036, -9.92, 10.226], [-7.977, -7.098, 11.454], [-5.866, -8.356, 11.612], [-2.091, -2.766, 11.872], [-6.047, -2.681, 11.888], [-4.05, -1.377, 12.132], [-3.921, -7.086, 12.156], [-8.133, -1.48, 12.48], [-9.889, -8.613, 12.552], [-9.753, -4.995, 13.718], [-5.944, -4.39, 13.747], [-6.686, -9.031, 13.927], [-7.509, -6.475, 13.912], [-11.438, -10.255, 15.116], [-3.123, -2.534, 15.251], [-8.923, -9.281, 15.349], [-0.522, -1.354, 15.439], [-4.035, -5.136, 15.408], [-5.329, -0.951, 15.399], [-7.878, -4.067, 15.509], [-3.527, -7.895, 15.636], [-9.546, -6.568, 15.781], [-5.888, -7.457, 15.912], [-6.741, -11.034, 15.906], [-7.546, -6.19, 17.695], [-5.467, -4.358, 17.694], [-11.584, -9.992, 17.812], [-6.526, -1.567, 17.71], [-3.479, -2.458, 17.843], [-2.45, -5.225, 17.863], [-8.663, -10.969, 17.822], [-9.428, -8.287, 17.918], [-6.619, -9.036, 17.855], [-1.33, -0.726, 17.948], [-8.552, -3.34, 17.889], [-4.388, -7.094, 17.976], [-7.538, -0.482, 20.059], [-7.594, -7.999, 20.103], [-3.616, -4.252, 20.129], [-2.586, -7.092, 20.149], [-6.589, -3.32, 20.043], [-6.645, -10.847, 20.068], [-4.631, -1.401, 20.094], [-4.598, -9.004, 20.153], [-8.555, -5.259, 20.09], [-9.657, -9.915, 20.156], [-5.619, -6.136, 20.133], [-1.647, -2.377, 20.165], [-10.717, -8.887, 22.443], [-6.658, -5.098, 22.37], [-2.692, -1.328, 22.369], [-1.667, -4.195, 22.367], [-5.698, -0.397, 22.397], [-5.698, -7.949, 22.443], [-7.701, -9.843, 22.437], [-3.655, -6.1, 22.495], [-7.718, -2.265, 22.363], [-8.732, -7.049, 22.425], [-4.717, -3.255, 22.39], [-4.71, -10.829, 22.366]]}, "structure_relaxed_in_r2scan": {"lattice_angstrom": [[-8.015, 0.0, 0.0], [-4.007, -11.334, 0.0], [1.999, 1.715, 43.501]], "species": ["Ga", "Ga", "Ga", "Ga", "Ga", "Ga", "Ga", "Ga", "Ga", "Hf", "Hf", "Hf", "Ga", "Ga", "Ga", "Ga", "Ga", "Ga", "Hf", "Hf", "Ga", "Hf", "Ga", "Ga", "Se", "Zn", "Se", "Ga", "Hf", "Se", "Se", "Se", "Zn", "Se", "Zn", "Zn", "Se", "Se", "Zn", "Se", "Se", "Zn", "Se", "Se", "Zn", "Zn", "Zn", "Zn", "Zn", "Zn", "Zn", "Se", "Se", "Se", "Se", "Se", "Se", "Se", "Se", "Zn", "Zn", "Zn", "Zn", "Se", "Se", "Se", "Se", "Zn", "Zn", "Zn", "Zn", "Se", "Se", "Se", "Se", "Zn", "Zn", "Zn", "Zn", "Se", "Se", "Se", "Se", "Zn", "Zn", "Zn", "Zn", "Se", "Se", "Se", "Se", "Zn", "Zn", "Zn", "Zn", "Se", "Se", "Se", "Se", "Zn", "Zn", "Zn", "Zn", "Se", "Se", "Se", "Se", "Zn", "Zn", "Zn", "Zn", "Se", "Se", "Se", "Se", "Zn", "Zn", "Zn", "Zn", "Zn", "Se", "Se", "Se", "Zn", "Zn", "Zn", "Se", "Se", "Zn", "Zn", "Zn", "Se", "Se", "Se", "Ga", "Se", "Se", "Se", "Hf", "Se", "Se", "Hf", "Hf", "Hf", "Ga", "Ga", "Zn", "Ga", "Ga", "Ga", "Hf", "Ga", "Hf", "Ga", "Hf", "Ga", "Ga", "Ga", "Ga", "Ga", "Ga", "Ga", "Ga", "Ga", "Ga", "Hf", "Hf", "Hf", "Ga", "Ga", "Ga", "Ga", "Ga", "Ga", "Ga", "Ga", "Ga", "Hf", "Hf", "Hf", "Ga", "Ga", "Ga", "Ga", "Ga", "Ga"], "cartesian_positions_angstrom": [[-3.673, -0.307, -18.796], [-9.808, -5.855, -18.83], [-8.93, -8.52, -18.809], [-7.715, -3.942, -18.838], [-5.755, -2.108, -18.712], [-4.74, -4.957, -18.778], [-0.673, -1.237, -18.68], [-3.761, -7.763, -18.682], [-5.782, -9.643, -18.559], [-6.747, -6.796, -18.635], [-2.785, -3.026, -18.661], [-10.795, -10.602, -18.632], [-8.697, -10.457, -16.748], [-8.254, -5.375, -16.638], [-2.967, -4.896, -16.611], [-4.801, -6.911, -16.46], [-6.892, -1.307, -16.405], [-7.066, -8.47, -16.287], [-1.86, -0.16, -16.437], [-5.817, -4.005, -16.447], [-8.988, -2.865, -16.243], [-9.887, -7.719, -16.328], [-3.986, -1.935, -16.132], [-3.508, -10.018, -15.964], [-6.01, -9.762, -14.286], [-3.924, -0.093, -14.22], [-9.86, -9.722, -14.123], [-8.906, -6.423, -14.21], [-3.875, -5.725, -14.177], [-6.033, -4.396, -13.849], [-1.931, -4.058, -13.833], [-7.999, -1.246, -12.192], [-6.05, -8.568, -12.048], [-4.026, -1.344, -12.086], [-6.097, -2.7, -12.005], [-10.005, -8.611, -11.92], [-8.035, -7.12, -11.975], [-4.005, -7.173, -11.968], [-1.92, -2.609, -11.848], [-6.002, -9.945, -10.043], [-6.02, -4.209, -10.033], [-8.012, -0.096, -10.095], [-2.021, -4.221, -9.995], [-10.04, -9.966, -9.943], [-4.013, 0.003, -10.042], [-8.022, -5.604, -9.996], [-4.031, -5.619, -9.993], [-6.016, -8.513, -8.033], [-10.019, -8.482, -7.997], [-6.018, -2.824, -8.004], [-2.007, -2.82, -7.986], [-8.011, -7.076, -8.027], [-4.01, -1.411, -8.024], [-8.022, -1.415, -8.014], [-4.017, -7.079, -8.023], [-10.018, -9.918, -6.011], [-6.011, -9.918, -6.011], [-6.011, -4.25, -6.011], [-2.004, -4.25, -6.011], [-8.014, -5.667, -6.011], [-4.007, -5.667, -6.011], [-4.007, 0.0, -6.011], [0.0, 0.0, -6.011], [-8.014, -7.084, -4.007], [-4.007, -7.084, -4.007], [-4.007, -1.417, -4.007], [-8.014, -1.417, -4.007], [-6.011, -2.834, -4.007], [-2.004, -2.834, -4.007], [-6.011, -8.501, -4.007], [-10.018, -8.501, -4.007], [-6.011, -4.25, -2.004], [-2.004, -4.25, -2.004], [-6.011, -9.918, -2.004], [-10.018, -9.918, -2.004], [-4.007, 0.0, -2.004], [0.0, 0.0, -2.004], [-4.007, -5.667, -2.004], [-8.014, -5.667, -2.004], [-4.007, -1.417, 0.0], [-8.014, -1.417, 0.0], [-4.007, -7.084, 0.0], [-8.014, -7.084, 0.0], [-6.011, -8.501, 0.0], [-10.018, -8.501, 0.0], [-2.004, -2.834, 0.0], [-6.011, -2.834, 0.0], [-6.011, -9.918, 2.004], [-10.018, -9.918, 2.004], [-2.004, -4.25, 2.004], [-6.011, -4.25, 2.004], [-4.007, -5.667, 2.004], [-8.014, -5.667, 2.004], [0.0, 0.0, 2.004], [-4.007, 0.0, 2.004], [-4.007, -7.084, 4.007], [-8.014, -7.084, 4.007], [-8.014, -1.417, 4.007], [-4.007, -1.417, 4.007], [-2.004, -2.834, 4.007], [-6.011, -2.834, 4.007], [-10.018, -8.501, 4.007], [-6.011, -8.501, 4.007], [-2.004, -4.25, 6.011], [-6.011, -4.25, 6.011], [-10.018, -9.918, 6.011], [-6.011, -9.918, 6.011], [0.0, 0.0, 6.011], [-4.007, 0.0, 6.011], [-8.014, -5.667, 6.011], [-4.007, -5.667, 6.011], [-8.031, -7.132, 7.938], [-4.025, -1.376, 8.003], [-4.014, -7.096, 8.026], [-8.006, -1.386, 8.094], [-2.02, -2.766, 7.968], [-6.004, -2.797, 7.979], [-5.998, -8.527, 8.021], [-10.055, -8.561, 8.096], [-8.023, -5.463, 9.726], [-2.068, -4.221, 9.94], [-6.017, -10.035, 9.978], [-5.973, -4.217, 9.967], [-4.0, -5.763, 10.094], [-4.092, -0.047, 10.081], [-7.998, -0.055, 10.234], [-10.056, -9.905, 10.199], [-8.016, -7.106, 11.494], [-5.91, -8.369, 11.684], [-2.098, -2.66, 11.775], [-6.063, -2.682, 11.872], [-4.075, -1.346, 12.102], [-3.945, -7.083, 12.133], [-8.13, -1.443, 12.412], [-9.91, -8.635, 12.57], [-9.715, -4.973, 13.808], [-5.969, -4.28, 13.849], [-6.661, -9.062, 14.016], [-7.452, -6.443, 13.92], [-11.43, -10.299, 15.115], [-3.109, -2.514, 15.222], [-8.95, -9.307, 15.33], [-0.617, -1.334, 15.533], [-4.077, -5.13, 15.515], [-5.09, -0.868, 15.462], [-7.879, -4.059, 15.586], [-3.46, -7.92, 15.718], [-9.476, -6.573, 15.768], [-5.811, -7.444, 15.877], [-6.598, -10.939, 16.428], [-7.495, -6.189, 17.733], [-5.535, -4.24, 17.664], [-11.534, -9.999, 17.835], [-6.469, -1.609, 17.606], [-3.452, -2.446, 17.846], [-2.433, -5.244, 17.871], [-8.738, -10.987, 17.923], [-9.441, -8.221, 17.913], [-6.533, -8.923, 17.96], [-1.122, -0.902, 18.177], [-8.533, -3.418, 17.96], [-4.414, -7.046, 18.035], [-7.456, -0.447, 20.147], [-7.603, -8.034, 20.198], [-3.611, -4.286, 20.134], [-2.582, -7.097, 20.213], [-6.577, -3.334, 20.093], [-6.642, -10.875, 20.116], [-4.603, -1.446, 20.154], [-4.613, -8.977, 20.195], [-8.525, -5.298, 20.154], [-9.613, -9.876, 20.247], [-5.625, -6.148, 20.191], [-1.65, -2.418, 20.276], [-10.724, -8.933, 22.545], [-6.662, -5.139, 22.444], [-2.72, -1.362, 22.462], [-1.66, -4.234, 22.414], [-5.694, -0.441, 22.445], [-5.684, -7.978, 22.535], [-7.653, -9.918, 22.524], [-3.671, -6.109, 22.538], [-7.722, -2.299, 22.424], [-8.725, -7.079, 22.529], [-4.695, -3.283, 22.461], [-4.669, -10.882, 22.438]]}}], "notes_on_the_results": {"notes": ["in cells 1, 2, 3 and 4 the two interfaces together are rich in the semiconductor's anions, as the search could choose among a face's endings and add atoms; a real contact with fewer to draw on could have another barrier", "in 2 of its 4 cells the two crystals have mixed, so the interface isn't abrupt: the barrier there is that of the mixed layer found, and not of the contact's own crystal and face, and the interface energy includes the heat of that reaction, as far as this thin cell and short search let it go", "the search could add or remove atoms at the chemical potentials given, as if from a reservoir, and the interface energy includes what that gained; had the two crystals been their only source, with pure elements left over, the same cells would give 1.60 J/m², or less if those elements reacted in turn", "the calculated gap is 0.2 to 0.4 eV narrower than the measured one"]}, "run_times": ["structure search with the learned potential PET-MAD, 4 runs (181 to 196 atoms): 682 to 894 s each on 16 vCPUs (AMD EPYC).", "r²SCAN relaxation in our DFT code, 4 runs (181 to 196 atoms): 442 to 1,633 s each on 60 vCPUs (AMD EPYC, Intel Xeon).", "r²SCAN single point in our DFT code (196 atoms): 477 s on 60 vCPUs (AMD EPYC).", "r²SCAN single point in our DFT code, 3 runs (181 to 188 atoms): 216 to 633 s each on 60 vCPUs (AMD EPYC, Intel Xeon)."]}